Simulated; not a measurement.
{"formula": "GeSe", "space_group": "P6_3mc", "property": "lattice thermal conductivity", "of": {"temperature_K": 300}, "method": {"name": "the phonons' Boltzmann equation with three-phonon, four-phonon and isotope scattering but none by electrons, and wave-like tunnelling between branches, on forces from r²SCAN+rVV10", "program": "The DFT code, phono3py 4.13 and FourPhonon 1.3, with our own scripts for the force constants", "known_error": "In our test of r²SCAN+rVV10 near 300 K on 14 crystals of layers or chains, and none of molecules, it was typically a factor of 1.4 from the measured value, and mostly too high. None of those was a metal or a magnet, or held hydrogen."}, "notes": ["The conductivity is a mean over directions, for the perfect lattice as it is at 0 K, whether or not that survives to this temperature.", "The force constants were fitted to the forces in 108 randomly displaced supercells, without the long-range forces of Born charges, for which the crystal's gap in r²SCAN+rVV10 is too narrow.", "Across weak bonds the value is the least sure: in three layered crystals, other random supercells moved it by 11 to 24%, and the ratio of the best direction to the worst by up to 37%.", "The strongest bonds set the cubic forces' share, which says little of a loosely held atom.", "The carriers' medians are weighted by the heat that each mode carries, and that of the free path needn't be the product of the other two. These medians follow whichever modes still carry the heat, so more scattering can raise them.", "The carriers' speed along a direction is only its part that way, and the figures that name no direction are of the mean.", "Branches are counted from the lowest at each wavevector.", "The phonons' mesh has 1,445 wavevectors, and a listed mode's share of the heat is that of all its equivalent wavevectors together. The modes nearest Γ also stand for the longer waves that the mesh misses, so their shares, and those of the lowest frequencies, depend on the mesh.", "Tunnelling between branches is in the conductivity, and is left out of the shares of the heat and of the medians.", "The grains' walls are taken to scatter every phonon. The values by axis within one grain include tunnelling.", "As calculated, the crystal has no gap, or one of under 0.1 eV. Heat that electrons carry, which is most of a good metal's, is left out, and so is their scattering of phonons.", "An element's sites are numbered in the order in which the structure lists them.", "The heat capacity and the diffusivity too are the vibrations' alone.", "Wavevectors q are in the reciprocal axes of the conventional cell."], "caution": "The crystal's structure or ground state is in some doubt; see the notes after the results.", "values": {"conductivity_W_per_m_K": 5.3, "conductivity_by_axis_W_per_m_K": {"a": 7.6, "b": 7.6, "c": 0.81}, "isotopically_pure_conductivity_W_per_m_K": 5.5, "conductivity_in_100_nm_grains_W_per_m_K": 3.8, "conductivity_by_axis_within_one_100_nm_grain_W_per_m_K": {"a": 5.5, "b": 5.5, "c": 0.39}, "frequency_below_which_heat_is_carried_in_100_nm_grains_cm-1": {"50%": 63, "90%": 110}, "percent_of_heat_by_the_lowest_three_branches_in_100_nm_grains": 45, "lattice_thermal_diffusivity_mm2_per_s": 3.2, "isochoric_heat_capacity_MJ_per_m3_K": 1.67, "heat_carriers": {"median_free_path_nm": 31, "median_speed_km_per_s": 1.9, "median_lifetime_ps": 13, "percent_of_heat_capacity_that_carries_half_the_heat": 2.9}, "heat_carriers_along_the_best_direction": {"median_speed_km_per_s": 1.7, "median_lifetime_ps": 12, "percent_of_heat_capacity_that_carries_half_the_heat": 2.2}, "heat_carriers_along_the_worst_direction": {"median_speed_km_per_s": 1.3, "median_lifetime_ps": 59, "percent_of_heat_capacity_that_carries_half_the_heat": 0.11}, "frequency_below_which_heat_is_carried_cm-1": {"50%": 52, "90%": 103}, "percent_of_heat_by_frequency_cm-1": {"0 to 20": 10, "20 to 40": 27, "40 to 60": 23, "60 to 80": 14, "80 to 100": 15, "100 to 120": 6, "120 to 140": 1, "over 140": 5}, "percent_of_heat_by_branch": {"1": 19, "2": 17, "3": 11, "4": 16, "5": 11, "6": 8, "7 to 24": 18}, "modes_that_carry_the_most_heat": [{"branch": 4, "at": "q = (1/17, 0, 1/5)", "equivalent_wavevectors": 12, "frequency_cm-1": 28, "speed_km_per_s": 4.1, "lifetime_ps": 44, "percent_of_heat": 4.1}, {"branch": 4, "at": "q = (1/17, 0, 0)", "equivalent_wavevectors": 6, "frequency_cm-1": 27, "speed_km_per_s": 4.3, "lifetime_ps": 50, "percent_of_heat": 3.2}, {"branch": 5, "at": "q = (1/17, 0, 2/5)", "equivalent_wavevectors": 12, "frequency_cm-1": 30, "speed_km_per_s": 3.7, "lifetime_ps": 37, "percent_of_heat": 2.2}, {"branch": 2, "at": "q = (1/17, 0, 1/5)", "equivalent_wavevectors": 12, "frequency_cm-1": 18, "speed_km_per_s": 2.5, "lifetime_ps": 52, "percent_of_heat": 1.9}, {"branch": 2, "at": "q = (1/17, 0, 0)", "equivalent_wavevectors": 6, "frequency_cm-1": 16, "speed_km_per_s": 2.7, "lifetime_ps": 67, "percent_of_heat": 1.6}, {"branch": 1, "at": "q = (1/17, 0, 0)", "equivalent_wavevectors": 6, "frequency_cm-1": 10, "speed_km_per_s": 1.9, "lifetime_ps": 96, "percent_of_heat": 1.5}, {"branch": 1, "at": "q = (1/17, 0, 1/5)", "equivalent_wavevectors": 12, "frequency_cm-1": 13, "speed_km_per_s": 1.8, "lifetime_ps": 67, "percent_of_heat": 1.2}, {"branch": 5, "at": "q = (1/17, 1/17, 1/5)", "equivalent_wavevectors": 12, "frequency_cm-1": 45, "speed_km_per_s": 3.7, "lifetime_ps": 17, "percent_of_heat": 1.0}], "heat_capacity_weighted_anharmonic_linewidth_percent_of_frequency": 1.5, "cubic_forces_at_classical_thermal_displacements_percent_of_harmonic": 19, "four_phonon_percent_of_heat_carrying_phonons_scattering": 7, "tunnelling_percent_of_conductivity": 2}, "measured": ["Measured on GeSe (P63mc): thermal conductivity 2.3 W/(m K) (single crystal, doped, in the basal plane, 295 K, less the electrons' part, optothermal Raman)."], "structure": {"cell": {"a": 3.753, "c": 15.551}, "sites": [["Ge", "2a", 0, 0, 0], ["Ge", "2b", "1/3", "2/3", 0.1247], ["Se", "2b", "1/3", "2/3", 0.414], ["Se", "2b", "1/3", "2/3", 0.7108]], "relaxed_in": "r²SCAN+rVV10", "starting_structure": "a calculated one from the Open Quantum Materials Database"}, "ground_state": {"method": "r²SCAN+rVV10", "program": "dft", "energy_above_hull_meV_per_atom": 0, "magnetic_order": "none"}, "notes_on_the_results": {"notes": ["The conductivity would be 8% higher without four-phonon scattering, and 4% lower in the relaxation-time approximation.", "Our own correction for the longest sound waves, which phono3py's mesh samples poorly, gives 7% of the conductivity.", "By the fitted force constants, the lowest optical mode at Γ is 20 cm⁻¹, moving the atoms mostly perpendicular to c, with 50% of its kinetic energy on Se (26% on Se1 and 25% on Se2) and 50% on Ge (26% on Ge1 and 24% on Ge2); and the lowest mode of the waves that double the cell, at A, is 14 cm⁻¹, moving the atoms mostly perpendicular to c, with 51% of its kinetic energy on Se (26% on Se1 and 25% on Se2) and 49% on Ge (25% on Ge1 and 24% on Ge2). Under 40 cm⁻¹ the fit can be off by tens of cm⁻¹, and can hide a weak instability. A mode can be low because its atoms are heavy, so these shares needn't show which atom is held most loosely.", "A separate calculation of its harmonic spectrum, by frozen waves, found no imaginary mode at its own wavevectors.", "The remaining notes are on the crystal's structure and ground state.", "In r²SCAN+rVV10, a gap as narrow as this crystal's is often half the real one, or less."]}, "run_times": {"this_property": ["Drawing of randomly displaced supercells: 1 s on 4 vCPUs (Intel Xeon).", "r²SCAN+rVV10 single point, 112 runs: from 17 s (24 atoms, 32 k-points) to 1.8 min (40 atoms, 28 k-points) on 16 vCPUs, summing to 62 min.", "phono3py and FourPhonon, phonon Boltzmann transport with three-phonon scattering and randomly sampled four-phonon processes, after a fit of force constants to given forces (8 atoms, 1,445 three-phonon q-points): 3.7 min on 16 vCPUs (Intel Xeon).", "Together these used 17 vCPU-hours."]}}